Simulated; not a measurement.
{"formula": "Ba8Sn4S15", "space_group": "Pca2_1", "property": "relaxed structure and ground state", "method": {"name": "BLYP", "program": "dft", "in_general": "The crystal is relaxed with density functional theory in a plane-wave PAW code, using BLYP, a GGA functional, with spin. DFT starts from a learned potential's guess (PET-MAD or PET-OMat) where that lies near the starting structure, and from the starting structure too where the guess goes far. A few collinear magnetic orders are tried wherever a moment survives, and the relaxation keeps the starting symmetry unless such an order lowers it. All this is at 0 K, for perfectly ordered crystals, without zero-point energy, spin–orbit coupling, a Hubbard U or long-range dispersion forces."}, "structure": {"cell": {"a": 29.718, "b": 8.982, "c": 26.119}, "sites": [["Ba", "4a", 0.0179, 0.1601, 0], ["Ba", "4a", 0.0186, 0.5522, 0.1436], ["Ba", "4a", 0.0199, 0.0671, 0.3193], ["Ba", "4a", 0.0227, 0.3471, 0.4684], ["Ba", "4a", 0.1077, 0.7462, 0.3839], ["Ba", "4a", 0.1195, 0.7638, 0.7309], ["Ba", "4a", 0.1266, 0.424, 0.9158], ["Ba", "4a", 0.1264, 0.2609, 0.7287], ["Ba", "4a", 0.1292, 0.9168, 0.2006], ["Ba", "4a", 0.1261, 0.9487, 0.5469], ["Ba", "4a", 0.1336, 0.4013, 0.2625], ["Ba", "4a", 0.1381, 0.7444, 0.044], ["Ba", "4a", 0.2248, 0.5659, 0.4642], ["Ba", "4a", 0.2268, 0.0851, 0.9983], ["Ba", "4a", 0.2409, 0.4523, 0.1326], ["Ba", "4a", 0.2417, 0.9538, 0.3284], ["Sn", "4a", 0.0045, 0.0657, 0.1583], ["Sn", "4a", 0.0051, 0.5772, 0.3105], ["Sn", "4a", 0.1195, 0.3313, 0.0792], ["Sn", "4a", 0.1245, 0.9053, 0.8955], ["Sn", "4a", 0.1269, 0.4262, 0.5686], ["Sn", "4a", 0.1406, 0.1558, 0.4108], ["Sn", "4a", 0.2398, 0.4266, 0.8176], ["Sn", "4a", 0.2445, 0.92, 0.6451], ["S", "4a", 0.0262, 0.2631, 0.8771], ["S", "4a", 0.045, 0.025, 0.726], ["S", "4a", 0.0372, 0.769, 0.6018], ["S", "4a", 0.045, 0.5018, 0.7426], ["S", "4a", 0.0499, 0.8895, 0.1073], ["S", "4a", 0.0585, 0.7487, 0.8852], ["S", "4a", 0.0591, 0.4909, 0.0213], ["S", "4a", 0.0608, 0.2052, 0.2076], ["S", "4a", 0.0569, 0.4018, 0.3538], ["S", "4a", 0.0629, 0.2629, 0.5804], ["S", "4a", 0.0613, 0.0216, 0.4438], ["S", "4a", 0.0657, 0.7189, 0.268], ["S", "4a", 0.1088, 0.6025, 0.4982], ["S", "4a", 0.1175, 0.0772, 0.9693], ["S", "4a", 0.1319, 0.5472, 0.147], ["S", "4a", 0.1344, 0.0492, 0.3175], ["S", "4a", 0.151, 0.0084, 0.8147], ["S", "4a", 0.1538, 0.5232, 0.6502], ["S", "4a", 0.1634, 0.5151, 0.8046], ["S", "4a", 0.1673, 0.0055, 0.6571], ["S", "4a", 0.1849, 0.4238, 0.0225], ["S", "4a", 0.1868, 0.7595, 0.9324], ["S", "4a", 0.1874, 0.9278, 0.4417], ["S", "4a", 0.1923, 0.2894, 0.5368], ["S", "4a", 0.195, 0.0962, 0.1215], ["S", "4a", 0.1995, 0.6051, 0.3402], ["S", "4a", 0.2357, 0.2786, 0.8963], ["S", "4a", 0.2305, 0.7743, 0.2178], ["S", "4a", 0.248, 0.7705, 0.5654], ["S", "4a", 0.2363, 0.2745, 0.2458]], "relaxed_in": "BLYP", "starting_structure": "a measured one from the Crystallography Open Database", "before_relaxation": {"space_group": "Pca2_1", "cell": {"a": 28.715, "b": 8.508, "c": 25.367}, "sites": [["Ba", "4a", 0.0126, 0.155, 0], ["Ba", "4a", 0.0182, 0.5545, 0.1428], ["Ba", "4a", 0.0201, 0.0617, 0.3128], ["Ba", "4a", 0.0239, 0.3533, 0.4631], ["Ba", "4a", 0.1069, 0.7438, 0.3759], ["Ba", "4a", 0.1172, 0.7947, 0.7213], ["Ba", "4a", 0.1237, 0.4208, 0.9069], ["Ba", "4a", 0.1281, 0.292, 0.7212], ["Ba", "4a", 0.1313, 0.9082, 0.1941], ["Ba", "4a", 0.1314, 0.9448, 0.5412], ["Ba", "4a", 0.1374, 0.394, 0.2546], ["Ba", "4a", 0.1377, 0.7536, 0.0368], ["Ba", "4a", 0.2237, 0.5648, 0.4554], ["Ba", "4a", 0.225, 0.084, 0.9904], ["Ba", "4a", 0.242, 0.4481, 0.1246], ["Ba", "4a", 0.248, 0.9487, 0.3218], ["Sn", "4a", 0.0038, 0.0591, 0.1528], ["Sn", "4a", 0.0069, 0.5638, 0.306], ["Sn", "4a", 0.1179, 0.3267, 0.0725], ["Sn", "4a", 0.122, 0.9118, 0.8902], ["Sn", "4a", 0.1266, 0.4293, 0.5622], ["Sn", "4a", 0.1437, 0.1656, 0.403], ["Sn", "4a", 0.2374, 0.4333, 0.8101], ["Sn", "4a", 0.2435, 0.9207, 0.6379], ["S", "4a", 0.019, 0.2703, 0.8754], ["S", "4a", 0.0418, 0.0651, 0.7185], ["S", "4a", 0.0433, 0.7652, 0.6038], ["S", "4a", 0.0449, 0.5318, 0.7425], ["S", "4a", 0.049, 0.8962, 0.0959], ["S", "4a", 0.0572, 0.7427, 0.8804], ["S", "4a", 0.0585, 0.493, 0.0175], ["S", "4a", 0.0601, 0.207, 0.201], ["S", "4a", 0.0618, 0.3917, 0.348], ["S", "4a", 0.0639, 0.257, 0.5784], ["S", "4a", 0.0655, 0.0273, 0.4373], ["S", "4a", 0.0646, 0.71, 0.2578], ["S", "4a", 0.1063, 0.6027, 0.4906], ["S", "4a", 0.114, 0.0793, 0.9661], ["S", "4a", 0.1334, 0.5503, 0.1401], ["S", "4a", 0.1372, 0.0476, 0.3097], ["S", "4a", 0.143, 0.0451, 0.8121], ["S", "4a", 0.154, 0.5554, 0.6393], ["S", "4a", 0.1642, 0.5537, 0.7987], ["S", "4a", 0.1698, 0.037, 0.6505], ["S", "4a", 0.1839, 0.4257, 0.015], ["S", "4a", 0.1883, 0.7699, 0.9224], ["S", "4a", 0.1893, 0.9266, 0.4327], ["S", "4a", 0.1919, 0.2851, 0.5299], ["S", "4a", 0.1932, 0.0919, 0.1142], ["S", "4a", 0.199, 0.6047, 0.3312], ["S", "4a", 0.2326, 0.2789, 0.8884], ["S", "4a", 0.235, 0.7611, 0.2101], ["S", "4a", 0.2425, 0.7746, 0.5566], ["S", "4a", 0.2443, 0.267, 0.2382]]}}, "values": {"volume_Å3_per_atom": 32.28, "density_g_per_cm3": 3.91, "formation_energy_eV_per_atom": -1.536, "band_gap_eV": 1.97, "least_direct_gap_eV": 2.0, "magnetic_order": "none"}, "measured": ["The calculation began from the structure of COD 4001863 (Luo et al., Chemistry of Materials, 2014, doi:10.1021/cm403369m)."], "notes_on_the_results": {"notes": ["Relaxed Ba₈Sn₄S₁₅: space group Pca2_1, 216 atoms in the primitive cell, 32.28 Å³ per atom, 3.91 g/cm³", "Neighbours: Ba1 has 6 S (5 at 3.16 to 3.35 and 1 at 3.83 Å) [1 more S at 4.33 Å]. Ba2 and Ba10 have 8 S at 3.17 to 3.99 Å [more S from 4.75 Å]. Ba3, Ba7 and Ba16 have 8 S at 3.21 to 3.86 Å. Ba4 has 6 S at 3.15 to 3.52 Å [distorted BaS₆ trigonal prism]. Ba5 has 8 S (7 at 3.22 to 3.53 and 1 at 3.98 Å) and 2 Sn at 3.87 and 3.91 Å. Ba6 and Ba8 have 6 S at 3.19 to 3.28 Å [BaS₆ trigonal prism]. Ba9 and Ba11 have 7 S at 3.13 to 3.60 Å. Ba12 has 7 S at 3.23 to 3.62 Å [1 more S at 4.12 Å]. Ba13 has 8 S at 3.26 to 3.58 Å. Ba14 has 8 S at 3.19 to 3.60 Å. Ba15 has 8 S at 3.23 to 3.66 Å. Sn1, Sn2, Sn4, Sn5, Sn7 and Sn8 have 4 S at 2.42 to 2.49 Å [SnS₄, with angles of 95 to 122°]. Sn3 has 4 S (3 at 2.58 to 2.75 and 1 at 3.27 Å) [SnS₄, with angles of 83 to 166°; 1 more S at 3.67 Å]. Sn6 has 3 S (1 at 2.60, 1 at 2.62 and 1 at 2.78 Å) [SnS₃ trigonal pyramid]. S1, S8, S13, S14 and S24 have 1 Sn at 2.44 to 2.49 Å and 4 Ba at 3.14 to 3.98 Å. S2, S3, S4, S10, S17, S18, S19, S20 and S30 have 1 Sn at 2.42 to 2.44 Å and 3 Ba at 3.17 to 3.60 Å. S5 has 1 Sn at 2.47 Å and 4 Ba (3 at 3.31 to 3.40 and 1 at 3.83 Å). S6 and S28 have 1 Sn at 2.42 to 2.43 Å and 3 Ba at 3.30 to 3.66 Å. S7, S11, S15, S16, S21 and S23 have 1 Sn at 2.58 to 2.78 Å and 5 Ba at 3.15 to 3.60 Å. S9, S26 and S27 have 1 Sn at 2.45 to 2.49 Å and 4 Ba at 3.19 to 3.53 Å. S12 and S22 have 1 Sn at 2.46 to 2.47 Å and 5 Ba at 3.13 to 3.86 Å. S25 has 2 Sn at 2.47 and 3.27 Å and 3 Ba (1 at 3.27, 1 at 3.36 and 1 at 3.49 Å). S29 has 1 Sn at 2.48 Å and 5 Ba (4 at 3.29 to 3.44 and 1 at 3.99 Å). The shortest Ba–Sn distance is 3.86 Å.", "DFT ends in this structure from a learned potential's guess, which lay near the starting structure.", "Formation energy: −1.536 eV per atom, from bcc Ba (space group Im-3m), grey Sn (space group Fd-3m) and orthorhombic S₈ (space group Fddd).", "Magnetism: no moments survive from a start with parallel spins.", "Band gap (BLYP): 1.97 eV, indirect, from the zone-boundary point k = (0, 0.5, 0) to Γ. The least direct gap is 2.00 eV, at Γ. Here k is in the reciprocal axes of the conventional cell."]}, "run_times": {"this_calculation": ["The learned potential PET-MAD, first guess at the structure, which DFT may not use (216 atoms): 28 s on 4 vCPUs (Intel Xeon).", "BLYP single point, 2 runs (216 atoms): 12 min (3 k-points, spin-polarised) and 13 min (6 k-points) on 16 vCPUs (Intel Xeon).", "BLYP relaxation (216 atoms, 3 k-points, 9 steps): 19 min on 16 vCPUs (Intel Xeon).", "BLYP single point with band energies, 2 runs (216 atoms, 3 k-points): 35 min (bands at 25 k-points) and 47 min (bands at 22 k-points) on 16 vCPUs (Intel Xeon).", "Together these used 33 vCPU-hours."]}}